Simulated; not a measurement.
{"formula": "YAu2Al", "space_group": "P6_3/mmc", "property": "orbital make-up of the electronic states", "method": {"name": "r²SCAN, with Löwdin's projections of the states", "program": "our DFT code", "known_error": "In our tests on 61 crystals, our DFT code and VASP agreed within 0.05 eV on a centre and 1 point on a share nine times in ten, but another choice of orbitals often changes a share by 10 to 60% of itself, and typically moves a centre by 0.1 eV, or by 0.3 for an early metal's d and 0.7 for a metal's p."}, "notes": ["Our DFT code projects the states on free atoms' orbitals, made orthogonal by Löwdin's method, and our own script averages over energy, so counts and shares are approximate.", "A shell's centre is the mean energy of the middle 80% of its filled states, over all its element's atoms, and its marks are the means around their 10% and 90% points. Its count includes its share of the bonds, so a formally empty shell has one too.", "Energies are from the Fermi level, and states are counted down to −12 eV, or −17 for Y 4d and Al 3p. A shell may have gaps between its marks, so its centre is a mean and needn't be a level. Weight in a distant band can pull a mark far out, and the centre too.", "Densities of states are of both spins, and are converged to about 5%, except beside narrow peaks and in dips. Those at the Fermi level are averaged over about 0.1 eV, so beside a steep edge they take in its tail.", "The rest of the states lies in shells that aren't named, such as most elements' outer s, or in no orbital, as between the atoms. Most metals' empty p shells aren't projected on, so their neighbours' counts and shares take in part of that weight.", "The d shell of Y is wide enough to take in part of the neighbours' states, so its weight in the filled states and at the Fermi level can be too high.", "These states are calculated without spin–orbit coupling, which would split Au 5d."], "values": {"filled_shells": {"Y 4d": {"electrons_per_atom": 2.1, "centre_eV": -3.03, "lower_mark_eV": -6.9, "upper_mark_eV": -0.4}, "Au 5d": {"electrons_per_atom": 9.6, "centre_eV": -5.44, "lower_mark_eV": -6.6, "upper_mark_eV": -4.1}, "Al 3p": {"electrons_per_atom": 2.5, "centre_eV": -3.33, "lower_mark_eV": -7.1, "upper_mark_eV": -0.6}}, "states_at_the_fermi_level_per_eV_per_atom": 0.47, "mean_states_per_eV_per_atom_in_ranges_from_the_fermi_level": {"−1.5 to 0 eV": 0.41, "−0.3 to 0 eV": 0.35, "0 to 0.3 eV": 0.53, "0 to 1.5 eV": 0.34}, "shares_at_the_fermi_level_percent": {"Y 4d": 40, "Al 3p": 32, "Au 5d": 14, "the rest": 14}, "states_at_the_fermi_level_per_eV_per_atom_of_its_element": {"Y 4d": 0.75, "Au 5d": 0.13, "Al 3p": 0.59}}, "structure": {"cell": {"a": 4.5, "c": 9.151}, "sites": [["Y", "2c", "1/3", "2/3", 0.25], ["Au", "4f", "1/3", "2/3", 0.5834], ["Al", "2a", 0, 0, 0]], "relaxed_in": "r²SCAN", "starting_structure": "a calculated one from the Alexandria database"}, "ground_state": {"method": "r²SCAN", "program": "our DFT code", "energy_above_hull_meV_per_atom": 16, "magnetic_order": "none"}, "notes_on_the_results": {"notes": ["Within 1.5 eV of the Fermi level the density of states, per eV and atom and averaged over about 0.1 eV, is highest (0.58) at +0.40 eV. It stays above half of that from −0.23 to +0.72 eV. Within 1.5 eV of the Fermi level it is lowest (0.15) at +1.25 eV."]}, "run_times": {"this_property": ["Our DFT code, r²SCAN single point with density of states (8 atoms, 324 k-points, 2,023-point k-mesh for the density of states): 28 s on 4 vCPUs (AMD EPYC)."]}}